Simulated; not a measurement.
{"formula": "Ba2ZrS4", "space_group": "I4/mmm", "property": "point defect", "of": {"defect": "V on Zr's site"}, "method": {"name": "HSE06 supercell at one k-point, with the atoms held where r²SCAN+rVV10 left them after a search in PBEsol, and corrected for its size", "program": "VASP 6.6.1, with our DFT code for the band gap and the permittivities, and pydefect 0.10.1 for the correction", "known_error": "Twelve levels of V to Ni in five semiconductors, none an oxide or halide, lay 0.2 eV too near the valence band on average and up to 0.75."}, "notes": ["Charges from +1 to −3 were calculated, in a supercell of 56 atoms whose images lie 9.9 Å apart. There, at one mean-value k-point, away from Γ, VASP relaxed 29 defect structures with PBEsol, and then, with r²SCAN+rVV10, the best at each charge that the defect held. A relaxation stops, often at its first step in the second functional, once it is predicted to gain under 4 meV more in the first or 8 meV in the second, and that gain is counted. One that runs out of steps may have up to 50 meV left. The size correction (after Kumagai and Oba) uses a static permittivity of 17 to 47 by axis.", "VASP then ran HSE06 on five of the defect's structures and on the perfect cell, with the atoms held. Those are the states that were stable in r²SCAN or might become so, with any other spin that lay lowest in PBEsol but that neither of the two could hold, and the hybrid hasn't tested any other charge. The valence-band top is the perfect cell's highest level, moved by r²SCAN's step from its k-point to the true top, and the gap of 1.4 eV is HSE06's by our DFT code.", "Where V has a partly filled d or f shell, its levels are less sure, since its structures and spins come from semilocal functionals, and a hybrid too can misplace such a shell.", "Only the nearest neighbours are listed, so longer bonds may be left out."], "caution": "Some of these results are doubtful; see the notes after them.", "values": {"host_band_gap_eV": 1.36, "stable_charges": [1, 0, -1], "transition_levels": [{"charges": "+1/0", "above_valence_band_eV": 0.21, "below_conduction_band_eV": 1.15}, {"charges": "0/-1", "above_valence_band_eV": 0.67, "below_conduction_band_eV": 0.68}]}, "structure": {"cell": {"a": 4.959, "c": 15.761}, "sites": [["Ba", "4e", 0, 0, 0.3582], ["Zr", "2a", 0, 0, 0], ["S", "4c", 0, 0.5, 0], ["S", "4e", 0, 0, 0.1636]], "relaxed_in": "r²SCAN+rVV10", "starting_structure": "a calculated one from the Materials Project"}, "ground_state": {"method": "r²SCAN+rVV10", "program": "our DFT code", "energy_above_hull_meV_per_atom": 0, "magnetic_order": "none"}, "notes_on_the_results": {"notes": ["The perfect crystal gains by a distortion that a defect or a carrier set off in another calculation, so it is probably unstable at 0 K, and these numbers are for the undistorted form.", "As the Fermi level rises through the gap, the defect's charge goes from +1 to 0, then −1. (+1/0) lies 0.21 eV above the valence-band top and 1.15 eV below the conduction-band bottom. (0/−1) lies 0.67 eV above the valence-band top and 0.68 eV below the conduction-band bottom.", "Counting from the valence-band top, the study from r²SCAN+rVV10's energies, in the same gap, has (+1/0) at 0.62 eV; (0/−1) at 1.04 eV.", "At a charge of +1, it has 6 S at 2.17 to 2.63 Å, where Zr had 6 S at 2.48 to 2.58 Å, and lies 0.3 Å off the site. At a charge of 0, with one unpaired electron and 85% of the atoms' spin on one V, it has 6 S at 2.31 to 2.54 Å, where Zr had 6 S at 2.48 to 2.58 Å. At a charge of −1, with two unpaired electrons and 93% of the atoms' spin on one V, it has 6 S at 2.44 to 2.50 Å, where Zr had 6 S at 2.48 to 2.58 Å.", "The remaining notes are on the crystal's structure and ground state.", "At its size, the gap in r²SCAN+rVV10 is typically 20 to 40% too narrow, by our tests, and can be under half the real one."]}, "run_times": {"this_property": ["Our DFT code, r²SCAN single point, 2 runs (7 atoms): 6 s (75 k-points) and 11 s (243 k-points) on 4 vCPUs (AMD EPYC).", "Our DFT code, r²SCAN single point with band energies, 3 runs (7 atoms, 147 k-points): from 7 s (bands at 4 k-points) to 12 s (bands at 66 k-points) on 4 vCPUs (AMD EPYC), summing to 28 s.", "Our DFT code, HSE06 single point with band energies (7 atoms, 72 k-points, bands at 1 k-point): 32 s on 16 vCPUs (AMD EPYC).", "Our DFT code, r²SCAN DFPT Γ-point phonons, permittivity and Born charges with their ground state (7 atoms, 147 k-points, 1,176-point k-mesh for the density and further k-points of its own for the field's response): 52 s on 16 vCPUs (AMD EPYC).", "Our DFT code, r²SCAN DFPT Γ-point phonons with their ground state (7 atoms, 512 k-points): 44 s on 16 vCPUs (AMD EPYC).", "pydefect, finite-size charge corrections, 43 runs: 2 to 6 s each on 4 vCPUs (AMD EPYC), summing to 2.1 min.", "Its runs, timed or not, include those on the perfect crystal, and the semilocal search for the defect's structures."]}}